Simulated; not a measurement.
{"formula": "Sc2Co5InB2", "space_group": "P4/mbm", "property": "plasma frequency and Fermi velocity", "method": {"name": "r²SCAN", "program": "The DFT code and BoltzTraP2 26.3.1", "known_error": "In our tests on 28 metals, its plasma frequencies missed the measured ones by 13% in the median and were mostly too high, most of all in the magnets Fe and FeSn, at 1.7 and 2.6 times the measured."}, "notes": ["BoltzTraP2 interpolated the bands from 1044 irreducible k-points. The sums over the Fermi surface are at 300 K, without spin–orbit coupling. The plasma frequency is Drude's, unscreened. All electrons are taken to have one mean free path λ, which isn't calculated. Correlations that make electrons heavier are left out.", "These are the figures of the magnetic order that is given, and can change much with that order.", "The remaining notes are on the crystal's structure and ground state.", "r²SCAN puts the magnetic metals Cr, Fe and Co too low in energy beside many of their compounds, so one that has been made can seem unstable, most of all where that element is among its competing phases.", "r²SCAN can give a metal moments that are too large, or that the real one lacks, and can choose the wrong order."], "structure": {"cell": {"a": 8.898, "c": 2.984}, "sites": [["Sc", "4g", 0.1765, 0.6765, 0], ["Co", "2c", 0, 0.5, 0.5], ["Co", "8j", 0.0698, 0.2321, 0.5], ["In", "2a", 0, 0, 0], ["B", "4g", 0.3817, 0.8817, 0]], "relaxed_in": "r²SCAN", "starting_structure": "a calculated one from the Alexandria database"}, "values": {"plasma_frequency_eV": 1.46, "rms_fermi_velocity_1e5_m_per_s": 1.73, "resistivity_times_mean_free_path_1e-16_ohm_m2": 43.7, "lowest_plasma_frequency_eV": 1.16, "highest_plasma_frequency_eV": 1.92, "resistivity_times_mean_free_path_along_best_axis_1e-16_ohm_m2": 28.3, "resistivity_times_mean_free_path_along_worst_axis_1e-16_ohm_m2": 60.0, "spin_polarisation_of_current_percent": 3}, "ground_state": {"method": "r²SCAN", "program": "dft", "energy_above_hull_meV_per_atom": 10, "magnetic_order": "ferrimagnetic", "kind_of_order_is_decided_in_this_method": false}, "notes_on_the_results": {"notes": ["The plasma frequency is 1.16 eV in the ab plane and 1.92 along c, with a root mean square of 1.46.", "The resistivity times λ is 60.0 × 10⁻¹⁶ Ω m² in the ab plane and 28.3 along c, with a harmonic mean of 43.7.", "The mean plasma frequency is 1.04 eV for the majority spin and 1.02 eV for the minority spin, which add in squares. In these sums the two spins have 0.16 and 0.16 states per eV and atom, with root-mean-square velocities of 1.76 and 1.70 × 10⁵ m/s. With one relaxation time, the current's spin polarisation is 3%, in favour of the majority spin."]}, "run_times": {"this_property": ["r²SCAN single point with band energies, 10 runs (20 atoms, 352 k-points, spin-polarised): from 52 s (bands at 74 k-points) to 4.1 min (bands at 320 k-points) on 16 vCPUs, summing to 22 min.", "BoltzTraP2, band interpolation and Boltzmann transport, 4 runs (20 atoms, 21 bands): from 4 s (74 irreducible k-points) to 14 s (1,044 irreducible k-points) on 4 vCPUs (AMD EPYC), summing to 29 s.", "Together these used 6.0 vCPU-hours."]}}